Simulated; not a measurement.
{"formula": "NaScGe2O6", "space_group": "C2/c", "property": "lattice thermal conductivity", "of": {"temperature_K": 300}, "method": {"name": "the phonons' Boltzmann equation with three-phonon, four-phonon and isotope scattering, and wave-like tunnelling between branches, on forces from r²SCAN", "program": "The DFT code, phono3py 4.13 and FourPhonon 1.3, with our own scripts for the force constants", "known_error": "In our test of r²SCAN near 300 K on 44 crystals that are bonded in three dimensions, it lay typically 13% above single crystals' measured values and 50% above polycrystals', and one in ten was off by a factor of 2."}, "notes": ["The conductivity is a mean over directions, for the perfect lattice as it is at 0 K, whether or not that survives to this temperature.", "The force constants were fitted to the forces in 70 randomly displaced supercells, with Born charges found by perturbation theory with r²SCAN.", "The strongest bonds set the cubic forces' share, which says little of a loosely held atom.", "The carriers' medians are weighted by the heat that each mode carries, and that of the free path needn't be the product of the other two. These medians follow whichever modes still carry the heat, so more scattering can raise them.", "Branches are counted from the lowest at each wavevector.", "The phonons' mesh has 350 wavevectors, and a listed mode's share of the heat is that of all its equivalent wavevectors together. The modes nearest Γ also stand for the longer waves that the mesh misses, so their shares, and those of the lowest frequencies, depend on the mesh. The four-phonon rates are sampled at random, so the lifetime and share of a mode that is scattered mostly that way can be far off.", "Tunnelling between branches is in the conductivity, and is left out of the shares of the heat and of the medians.", "An element's sites are numbered in the order in which the structure lists them.", "Wavevectors q are in the reciprocal axes of the conventional cell.", "The remaining notes are on the crystal's structure and ground state.", "The gap in r²SCAN is typically 20 to 30% too narrow, by our tests."], "structure": {"cell": {"a": 10.213, "b": 9.132, "c": 5.583, "beta": 107.47}, "sites": [["Na", "4e", 0, 0.1977, 0.25], ["Sc", "4e", 0, 0.599, 0.25], ["Ge", "8f", 0.2107, 0.0917, 0.7586], ["O", "8f", 0.1104, 0.4185, 0.1379], ["O", "8f", 0.1397, 0.0088, 0.9773], ["O", "8f", 0.1408, 0.2635, 0.6882]], "relaxed_in": "r²SCAN", "starting_structure": "a measured one from the Crystallography Open Database"}, "values": {"conductivity_W_per_m_K": 2.9, "conductivity_by_axis_W_per_m_K": {"a": 2.4, "b": 2.6, "c": 3.9}, "principal_conductivities_W_per_m_K": [2.3, 2.6, 3.9], "isotopically_pure_conductivity_W_per_m_K": 2.9, "conductivity_in_100_nm_grains_W_per_m_K": 2.5, "conductivity_by_axis_within_one_100_nm_grain_W_per_m_K": {"a": 2.0, "b": 2.1, "c": 3.4}, "frequency_below_which_heat_is_carried_in_100_nm_grains_cm-1": {"50%": 78, "90%": 311}, "percent_of_heat_by_the_lowest_three_branches_in_100_nm_grains": 58, "lattice_thermal_diffusivity_mm2_per_s": 1.2, "isochoric_heat_capacity_MJ_per_m3_K": 2.48, "heat_carriers": {"median_free_path_nm": 13, "median_speed_km_per_s": 3.0, "median_lifetime_ps": 3.7, "percent_of_heat_capacity_that_carries_half_the_heat": 0.85}, "frequency_below_which_heat_is_carried_cm-1": {"50%": 65, "90%": 263}, "percent_of_heat_by_frequency_cm-1": {"0 to 50": 36, "50 to 100": 33, "100 to 150": 9, "150 to 200": 7, "200 to 250": 4, "250 to 300": 2, "300 to 350": 1, "350 to 400": 2, "over 400": 5}, "percent_of_heat_by_branch": {"1": 19, "2": 32, "3": 14, "4": 2, "5": 2, "6": 2, "7 to 60": 28}, "modes_that_carry_the_most_heat": [{"branch": 2, "at": "q = (0, 1/5, 0)", "equivalent_wavevectors": 2, "frequency_cm-1": 30, "speed_km_per_s": 4.0, "lifetime_ps": 27, "percent_of_heat": 3.1}, {"branch": 2, "at": "q = (1/5, 0, −1/7)", "equivalent_wavevectors": 2, "frequency_cm-1": 36, "speed_km_per_s": 3.9, "lifetime_ps": 23, "percent_of_heat": 2.9}, {"branch": 2, "at": "q = (0, 0, 1/7)", "equivalent_wavevectors": 2, "frequency_cm-1": 30, "speed_km_per_s": 3.2, "lifetime_ps": 31, "percent_of_heat": 2.8}, {"branch": 2, "at": "q = (1/5, 0, 0)", "equivalent_wavevectors": 2, "frequency_cm-1": 27, "speed_km_per_s": 3.7, "lifetime_ps": 28, "percent_of_heat": 2.4}, {"branch": 2, "at": "q = (1/5, 1/5, 0)", "equivalent_wavevectors": 4, "frequency_cm-1": 32, "speed_km_per_s": 3.0, "lifetime_ps": 21, "percent_of_heat": 2.4}, {"branch": 2, "at": "q = (1/5, 1/5, −1/7)", "equivalent_wavevectors": 4, "frequency_cm-1": 46, "speed_km_per_s": 3.7, "lifetime_ps": 13, "percent_of_heat": 2.4}, {"branch": 3, "at": "q = (0, 1/5, 0)", "equivalent_wavevectors": 2, "frequency_cm-1": 41, "speed_km_per_s": 5.5, "lifetime_ps": 10, "percent_of_heat": 2.2}, {"branch": 2, "at": "q = (2/5, 1/5, −1/7)", "equivalent_wavevectors": 4, "frequency_cm-1": 53, "speed_km_per_s": 3.6, "lifetime_ps": 13, "percent_of_heat": 1.8}], "heat_capacity_weighted_anharmonic_linewidth_percent_of_frequency": 3.6, "cubic_forces_at_classical_thermal_displacements_percent_of_harmonic": 16, "four_phonon_percent_of_heat_carrying_phonons_scattering": 23, "tunnelling_percent_of_conductivity": 21}, "ground_state": {"method": "r²SCAN", "program": "dft", "energy_above_hull_meV_per_atom": 0, "magnetic_order": "none"}, "notes_on_the_results": {"notes": ["The direction of the lowest principal value lies 2° from the normal to b and c.", "The conductivity would be 29% higher without four-phonon scattering, and 1% lower in the relaxation-time approximation.", "Our own correction for the longest sound waves, which phono3py's mesh samples poorly, gives 12% of the conductivity.", "The grains' walls are taken to scatter every phonon. The conductivity in grains includes 0.62 W/(m K) of tunnelling, which was calculated again with the walls' scattering added to the modes' widths. The values by axis within one grain include tunnelling.", "Tunnelling isn't calculated again for the mean values without four-phonon scattering and with one isotope of each element, but is held at 0.62 W/(m K).", "By the fitted force constants, the lowest optical mode at Γ is 82 cm⁻¹, with 60% of its kinetic energy on O (56% on O2) and 37% on Ge; and the lowest mode of the waves that double the cell, at the zone-boundary point q = (1, 0, 0), is 21 cm⁻¹, with 56% of its kinetic energy on O (44% on O2), 22% on Ge and 15% on Na. Under 40 cm⁻¹ the fit can be off by tens of cm⁻¹, and can hide a weak instability. A mode can be low because its atoms are heavy, so these shares needn't show which atom is held most loosely.", "A separate calculation of its harmonic spectrum, by frozen waves, found no imaginary mode at its own wavevectors."]}, "run_times": {"this_property": ["Drawing of randomly displaced supercells: 2 s on 4 vCPUs (AMD EPYC).", "r²SCAN single point, 70 runs: from 6 s (60 atoms, 6 k-points) to 20 s (100 atoms, 2×2×2 k-mesh) on 16 vCPUs (AMD EPYC), summing to 14 min.", "r²SCAN single point, 4 runs (60 atoms, 4 k-points): 15 to 16 s each on 4 vCPUs (AMD EPYC), summing to 61 s.", "r²SCAN DFPT permittivity and Born charges with their ground state (20 atoms, 36 k-points, further k-points of its own for the field's response): 16 s on 16 vCPUs (AMD EPYC).", "phono3py and FourPhonon, phonon Boltzmann transport with three-phonon scattering and randomly sampled four-phonon processes, after a fit of force constants to given forces (20 atoms, 350 three-phonon q-points): 5.1 min on 16 vCPUs (Intel Xeon).", "Together these used 5.2 vCPU-hours."]}}